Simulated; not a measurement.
{"formula": "Ca2PtO4", "space_group": "Pbam", "property": "Seebeck coefficient against doping and temperature", "of": {"carriers": "electrons"}, "method": {"name": "Boltzmann equation at a constant relaxation time, on HSE06's bands with spin–orbit coupling, as our own script fitted them to its levels and r²SCAN's", "program": "The DFT code and BoltzTraP2 26.3.1", "known_error": "In our only tests with gaps over 1 eV in r²SCAN, on three oxides and TiCoSb, whose gaps reach 2.2 eV, it fell short of all 14 measured coefficients, typically by a third. Our checks add no k-points between the lines that a note describes, so a value can occasionally be off by several times what they show, above all where many bands cross near an edge, as in a supercell."}, "notes": ["Each mass is that of one parabolic band with as many electrons and the same conductivity or Seebeck coefficient.", "The values without an axis are for grains of all orientations side by side.", "While one sign of carrier conducts, the coefficient depends on how the relaxation time changes with energy, and not on its length. The second set of values has scattering in proportion to the density of states, which in doped crystals missed measurements by more, nearly always falling short, and sometimes had the wrong sign.", "Doping only moves the Fermi level in the static crystal's bands, which is crude at 10²¹ per cm³. Phonon drag and polarons are left out, and whether the crystal can be so doped or so heated isn't calculated.", "The remaining notes are on the crystal's structure and ground state.", "In our tests on compounds of Rh, Ir, Pd, Pt or Au with oxygen or a halogen, the gap in r²SCAN was typically 30 to 50% narrower than HSE06's, which may itself be too wide."], "caution": "Some of these results are doubtful; see the notes after them.", "structure": {"cell": {"a": 5.736, "b": 9.49, "c": 3.226}, "sites": [["Ca", "4g", 0.0781, 0.3154, 0], ["Pt", "2b", 0, 0, 0.5], ["O", "4g", 0.2127, 0.048, 0], ["O", "4h", 0.137, 0.8026, 0.5]], "relaxed_in": "r²SCAN", "starting_structure": "a calculated one from the Open Quantum Materials Database"}, "values": {"net_doping_per_cm3": [1e+18, 1e+19, 1e+20, 1e+21], "seebeck_coefficient_microvolt_per_K": {"300 K": [-641, -444, -251, -91], "600 K": [-728, -530, -333, -146], "900 K": [-770, -572, -374, -180]}, "seebeck_coefficient_with_scattering_by_density_of_states_microvolt_per_K": {"300 K": [-582, -385, -195, -59], "600 K": [-676, -478, -283, -108], "900 K": [-730, -532, -335, -149]}, "seebeck_coefficient_by_axis_microvolt_per_K": {"a": {"300 K": [-646, -448, -255, -95], "600 K": [-732, -534, -337, -150], "900 K": [-771, -572, -374, -179]}, "b": {"300 K": [-605, -407, -212, -35], "600 K": [-671, -472, -274, -83], "900 K": [-711, -513, -315, -121]}, "c": {"300 K": [-647, -449, -257, -96], "600 K": [-733, -535, -338, -150], "900 K": [-776, -578, -380, -186]}}, "conductivity_over_relaxation_time_1e18_per_ohm_m_s": {"300 K": [0.024, 0.24, 2.4, 21], "600 K": [0.021, 0.21, 2.0, 18], "900 K": [0.017, 0.17, 1.7, 16]}, "conductivity_over_relaxation_time_by_axis_1e18_per_ohm_m_s": {"a": {"300 K": [0.023, 0.23, 2.3, 21], "600 K": [0.02, 0.2, 2.0, 19], "900 K": [0.018, 0.18, 1.7, 16]}, "b": {"300 K": [0.0091, 0.09, 0.85, 4.4], "600 K": [0.0052, 0.052, 0.5, 3.2], "900 K": [0.0034, 0.034, 0.32, 2.4]}, "c": {"300 K": [0.041, 0.41, 4.0, 37], "600 K": [0.036, 0.36, 3.6, 33], "900 K": [0.031, 0.31, 3.1, 29]}}, "fermi_level_above_the_conduction_band_bottom_eV": {"300 K": [-0.13, -0.07, 0.0, 0.1], "600 K": [-0.31, -0.2, -0.07, 0.08], "900 K": [-0.52, -0.35, -0.17, 0.04]}, "conductivity_mass_in_electron_masses": {"300 K": [1.2, 1.2, 1.2, 1.4], "600 K": [1.4, 1.4, 1.4, 1.5], "900 K": [1.6, 1.6, 1.6, 1.8]}, "seebeck_mass_in_electron_masses": {"300 K": [3.1, 3.1, 3.2, 3.2], "600 K": [3.1, 3.1, 3.1, 2.9], "900 K": [2.8, 2.8, 2.8, 2.7]}, "highest_power_factor_over_relaxation_time_1e10_W_per_m_K2_s": {"300 K": 20, "600 K": 40, "900 K": 51}, "doping_at_that_power_factor_per_cm3": {"300 K": 4e+20, "600 K": 7e+20, "900 K": 1e+21}, "seebeck_coefficient_at_that_power_factor_microvolt_per_K": {"300 K": -146, "600 K": -169, "900 K": -180}, "gap_of_these_bands_eV": 2.85}, "ground_state": {"method": "r²SCAN", "program": "dft", "energy_above_hull_meV_per_atom": 0, "magnetic_order": "none"}, "notes_on_the_results": {"notes": ["The bands are r²SCAN's, corrected by a fit to HSE06's own levels at 42 k-points. Near the edges the fit misses a point that is left out of it by about 1 meV, on average.", "The bands have a gap of 2.85 eV, against a gap of 1.46 eV in r²SCAN with spin–orbit coupling.", "Within 0.3 eV of their bottom, the conduction bands have minima at a point near k = (0.5, 0, 0.32) (2 valleys, shared by 2 bands). Here k is in the reciprocal axes of the conventional cell. Valleys with a barrier of under 15 meV between them count as one. Where two bands cross, the interpolation can make the crossing look like a valley.", "The sums count the calculated bands' states within 1.2 eV of the band edges, with BoltzTraP2's limit on the Fermi function's argument (fd._FD_XMAX) set to 60. For the second set, our script finds the mean squared velocity at each energy in bins of 0.005 meV, on up to eight randomly shifted k-meshes.", "BoltzTraP2 interpolated the bands from 619 k-points that symmetry leaves distinct, and misses further points near the edges by about 1 meV. The crystal's lattice planes lie up to 9.5 Å apart, so each k-point near a band edge was put on a line of 12 across the zone, at right angles to those planes. As a check, the sums were repeated with lines of half as many, and with a Fourier series that is smoother from one line to the next, each time with other random shifts. That changes the given tables of Seebeck coefficients and conductivities by 2% or less, with a coefficient's size taken as at least 86 μV/K and at most 500.", "The highest power factor is sought among the dopings of 10¹⁷ to 10²¹ per cm³ that give the coefficient the carriers' own sign, and leave the Fermi level within 0.5 eV of the gap. At 900 K it is still rising at one of those limits."]}, "run_times": {"this_property": ["r²SCAN+SOC single point with band energies, 7 runs (14 atoms, 60 k-points): from 6 s (bands at 8 k-points) to 25 s (bands at 87 k-points) on 16 vCPUs (AMD EPYC), summing to 1.9 min.", "Gaussian-process model of a hybrid's correction to the bands, 3 runs: 1 to 2 s each on 4 vCPUs (AMD EPYC), summing to 5 s.", "HSE06+SOC single point with band energies, 2 runs (14 atoms, 30 k-points, light settings): 60 s (bands at 18 k-points) and 63 s (bands at 12 k-points) on 16 vCPUs (AMD EPYC).", "r²SCAN+SOC single point with band energies, 4 runs (14 atoms, 60 k-points, bands at 91 k-points): 54 s to 2.1 min each on 16 vCPUs (Intel Xeon), summing to 5.9 min.", "BoltzTraP2, band interpolation and Boltzmann transport, 3 runs (14 atoms, 6 bands): from 11 s (619 irreducible k-points) to 12 s (388 irreducible k-points) on 4 vCPUs (AMD EPYC), summing to 34 s.", "BoltzTraP2, band interpolation and search for valleys (14 atoms, 6 bands, 261 irreducible k-points): 4 s on 4 vCPUs (AMD EPYC).", "Together these used 2.7 vCPU-hours."]}}